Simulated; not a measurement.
{"formula": "La4Mg7Ge6", "space_group": "C2/m", "property": "phonon-limited electrical resistivity", "method": {"name": "An attempt at harmonic phonons and their coupling to each spin's electrons by linear response in PBEsol, without spin–orbit coupling", "program": "dft", "known_error": "It leaves out magnons and disorder of the spins, and in our tests it gave 0.24 to 0.79 times the measured resistivities of seven magnets that are ordered at 300 K, and Fe's current a polarisation of 21%, against 77% measured in a film (arXiv:2412.20531)."}, "notes": ["It's in PBEsol since we don't run r²SCAN's linear response on magnets."], "caution": "The crystal's structure or ground state is in some doubt; see the notes after the results.", "structure": {"cell": {"a": 16.903, "b": 4.467, "c": 12.682, "beta": 122.14}, "sites": [["La", "4i", 0.1304, 0, 0.3408], ["La", "4i", 0.2334, 0, 0.1101], ["Mg", "2a", 0, 0, 0], ["Mg", "4i", 0.1877, 0, 0.6559], ["Mg", "4i", 0.4412, 0, 0.1063], ["Mg", "4i", 0.4615, 0, 0.3627], ["Ge", "4i", 0.1043, 0, 0.8074], ["Ge", "4i", 0.352, 0, 0.4713], ["Ge", "4i", 0.3798, 0, 0.8504]], "relaxed_in": "r²SCAN", "starting_structure": "a measured one from the Crystallography Open Database"}, "values": {"resistivity_300K_microohm_cm": null}, "ground_state": {"method": "r²SCAN", "program": "dft", "energy_above_hull_meV_per_atom": 0, "magnetic_order": "ferromagnetic", "kind_of_order_is_decided_in_this_method": false}, "notes_on_the_results": {"notes": ["No value is given. PBEsol loses its moments, so the response would be of another state than the ground state's. Either state may be the real one.", "The remaining notes are on the crystal's structure and ground state.", "The magnetic order is undecided, since a rougher run with opposed spins, which are slight within the atomic spheres, ended near or below parallel spins and wasn't followed up. DFT often gives a metal weak moments that the real one lacks, so this one's may not be real."]}, "run_times": {"this_property": ["PBEsol single point (17 atoms, 30 k-points, spin-polarised): 22 s on 4 vCPUs (Intel Xeon).", "PBEsol single point, 2 runs (17 atoms, 240 k-points): 16 s and 24 s (spin-polarised) on 16 vCPUs.", "PBEsol relaxation (17 atoms, 108 k-points, 5 steps): 24 s on 16 vCPUs (Intel Xeon).", "Together these used 19 vCPU-minutes."]}}